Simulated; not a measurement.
{"formula": "Rb3(CO3)F", "space_group": "R-3c", "property": "dielectric response", "method": {"name": "r²SCAN perturbation theory, at 0 K", "program": "dft", "known_error": "In our tests against measurements, in r²SCAN, electronic permittivities of main-group and closed-shell compounds were typically 4% too high (65 crystals), and static ones under 20 were 4% off (85, mostly measured at room temperature)."}, "notes": ["The indices and the reflectance, at normal incidence, hold well below the gap and above the vibrations, and the polarisability is by Clausius and Mossotti's relation. A single permittivity is a mean over directions, and the single index and the reflectance follow from the mean electronic permittivity. The principal indices are listed lowest first, and the birefringence is their spread.", "Tensors have x along a and y in the plane of a and b, and a Born tensor is that of the atom at its site's listed position, with a row for each direction of the field.", "The listed frequencies are harmonic, at Γ and transverse, with each degenerate set given once. Stability away from Γ wasn't calculated.", "The remaining notes are on the crystal's structure and ground state.", "The gap in r²SCAN is typically 20 to 30% too narrow, by our tests."], "structure": {"cell": {"a": 7.809, "c": 17.018}, "sites": [["Rb", "18e", 0.4283, 0, 0.25], ["C", "6a", 0, 0, 0.25], ["O", "18e", 0.8339, 0, 0.25], ["F", "6b", 0, 0, 0]], "relaxed_in": "r²SCAN", "starting_structure": "a measured one from the Crystallography Open Database"}, "values": {"static_permittivity": 6.85, "electronic_permittivity": 2.27, "ionic_permittivity": 4.58, "refractive_index": 1.51, "principal_refractive_indices": [1.455, 1.534, 1.534], "birefringence": 0.08, "reflectance_below_the_gap": 0.041, "electronic_polarisability_Å3_per_formula_unit": 10.7, "static_permittivity_tensor": [[6.36, 0, 0], [0, 6.36, 0], [0, 0, 7.84]], "electronic_permittivity_tensor": [[2.35, 0, 0], [0, 2.35, 0], [0, 0, 2.12]], "born_charges_e": [{"site": "Rb", "mean": 1.23, "tensor": [[1.29, 0, 0], [0, 1.19, 0.03], [0, 0.07, 1.19]]}, {"site": "C", "mean": 1.99, "tensor": [[2.99, 0, 0], [0, 2.99, 0], [0, 0, 0]]}, {"site": "O", "mean": -1.48, "tensor": [[-2.43, 0, 0], [0, -1.2, -0.04], [0, -0.03, -0.81]]}, {"site": "F", "mean": -1.23, "tensor": [[-1.27, 0.01, 0], [-0.01, -1.27, 0], [0, 0, -1.14]]}], "infrared_active_frequencies_cm-1": [50, 74, 95, 96, 104, 136, 173, 192, 221, 246, 680, 866, 1373], "permittivity_that_each_adds": [0.11, 0.23, 0.19, 1.39, 0.05, 1.77, 0.07, 0.21, 0.36, 0.03, 0.0, 0.0, 0.15], "other_optical_frequencies_cm-1": [43, 69, 81, 86, 87, 99, 119, 132, 140, 147, 178, 208, 678, 866, 1042, 1042, 1396], "highest_polar_longitudinal_frequency_cm-1": 1439}, "ground_state": {"method": "r²SCAN", "program": "dft", "energy_above_hull_meV_per_atom": 6, "magnetic_order": "none"}, "notes_on_the_results": {"notes": ["Of the 4.58 that the ions add to the mean permittivity, 1.77 comes from the vibration at 136 cm⁻¹ (kinetic energy 64% O, 23% Rb and 13% C) and 1.39 from that at 96 cm⁻¹ (67% O, 16% Rb and 16% C). The lowest vibration that adds 0.1 or more is at 50 cm⁻¹ (95% Rb), and adds 0.11. The polar vibrations' mean frequency, weighted by what each adds and taken over inverse squares, is 111 cm⁻¹.", "The lowest optical vibration's kinetic energy is 97% Rb, and the highest one's 73% C and 27% O.", "The structure's symmetry forbids piezoelectricity."]}, "run_times": {"this_property": ["r²SCAN DFPT Γ-point phonons, permittivity and Born charges with their ground state (16 atoms, 50 k-points, further k-points of its own for the field's response): 37 s on 16 vCPUs (AMD EPYC)."]}}